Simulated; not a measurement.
{"formula": "TiCr2Co9", "space_group": "R3m", "property": "magnetocrystalline anisotropy and orbital moments", "method": {"name": "r²SCAN with spin–orbit coupling, in the projected form, by second variation, summed by tetrahedra, without the spins' canting", "program": "dft", "known_error": "On 20 ferromagnetic metals in our tests, given their measured structures and orders, it had the measured easy direction for 16 and the anisotropy constant within a factor of two for 10, but another order can reverse its sign. r²SCAN has no unique form for spins that can tilt. On 60 random magnets with small cells, in the DFT code but with smearing, older PAW data and coarser k-meshes, the spin–orbit part in its multicollinear form, which we trust less, differed from the projected form's by a median of 21%, and had the other sign for 6."}, "notes": ["The anisotropy is for 0 K, and includes the dipolar energy. We haven't tested the orbital moments against measurements.", "The remaining notes are on the crystal's structure and ground state.", "r²SCAN puts the magnetic metals Cr, Fe and Co too low in energy beside many of their compounds, so one that has been made can seem unstable, most of all where that element is among its competing phases.", "r²SCAN can give a metal moments that are too large, or that the real one lacks, and can choose the wrong order."], "structure": {"cell": {"a": 5.027, "c": 18.391}, "sites": [["Ti", "3a", 0, 0, 0], ["Cr", "3a", 0, 0, 0.2222], ["Cr", "3a", 0, 0, 0.4392], ["Co", "9b", 0.1622, 0.8378, 0.5523], ["Co", "9b", 0.1612, 0.8388, 0.7774], ["Co", "9b", 0.1706, 0.8294, 0.332]], "relaxed_in": "r²SCAN", "starting_structure": "a calculated one, made by putting other elements into a structure from the Materials Project or the Crystallography Open Database and relaxing it with the learned potential PET-OMat"}, "values": {"anisotropy_constant_MJ_per_m3": -0.18, "anisotropy_energy_meV_per_magnetic_atom": -0.014, "easy_plane_at_right_angles_to": "c", "direction_is_clear_of_the_k_point_error": true, "field_that_turns_it_out_of_the_plane_T": 1.0, "spin_magnetisation_T": 0.44, "orbital_moments_μB": {"spins along c": {"Ti": -0.012, "Cr1": -0.005, "Cr2": -0.004, "Co1": 0.072, "Co2": 0.067, "Co3": 0.052}, "spins along a": {"Ti": -0.017, "Cr1": -0.003, "Cr2": -0.003, "Co1": 0.066, "Co2": 0.064, "Co3": 0.065}}}, "ground_state": {"method": "r²SCAN", "program": "dft", "energy_above_hull_meV_per_atom": 123, "magnetic_order": "ferrimagnetic"}, "notes_on_the_results": {"notes": ["In the calculated order, spins are parallel out to 2.45 Å, and opposed in all of the Co3–Cr2 pairs at 2.47 Å and in none of the Co2–Co3 pairs at 2.50 Å. An element's sites are numbered as they come in the structure. The real crystal's pattern can be another.", "Spin–orbit coupling is added to the collinear state by second variation. In r²SCAN the spin moments within atomic spheres are Ti −0.58, Cr1 −2.81, Cr2 −2.63, Co1 1.41, Co2 1.41, Co3 1.39 μB. The magnetic atoms are taken to be those of Cr1, Cr2, Co1, Co2 and Co3.", "The spins lie in the plane at right angles to c. Along c they cost 0.0135 meV per magnetic atom more, so K = −0.178 MJ/m³, to within about 0.055 from the k-points and how they are summed.", "In meV per magnetic atom, the energy along a less that along c is made of −0.0168 from spin–orbit coupling in second variation with smearing, +0.0006 from removing the smearing and +0.0027 from the dipolar fields between the atoms (without a sample's shape). Half the change in each element's spin–orbit energy is Ti −0.0013, Cr +0.0007, Co −0.0163. That splits what two elements cause together equally between them, and would add up to the first part if second order were exact.", "Orbital moments are means over a site's atoms, projected on orthogonalised (Löwdin) atomic orbitals, in second variation, and positive where parallel to the atom's spin.", "As a magnet it has no easy axis, and so no magnetic hardness.", "The dipolar part is summed over the spin density of the run without spin–orbit coupling. It leaves out each atom's field on itself, taking an atom to be all the points that lie nearest to it.", "In its projected form, r²SCAN sees the spin density only along the direction that is being tested, so a tilt of the spins away from that direction has no exchange field. Symmetry lets the spins cant when they lie along some of these directions. The projected form leaves out the energy of that canting, which can exceed the whole anisotropy, and reverse its sign.", "The finest k-mesh has 2,560 points. The directions' energies are summed on it by tetrahedra, which have no smearing but converge more slowly with the k-mesh. The density, the spin and orbital moments and the elements' shares have a Gaussian smearing of 0.1 eV. The PAW data and the cutoff, of 561 eV, are the defaults of the DFT code."]}, "run_times": {"this_property": ["r²SCAN single point (12 atoms, 320 k-points, spin-polarised): 69 s on 4 vCPUs (Intel Xeon).", "NumPy and SciPy, dipolar sum over the spin density: 8 s on 4 vCPUs (Intel Xeon).", "r²SCAN single point with force-theorem magnetic anisotropy, continued from the converged state (12 atoms, 320 k-points, 2,560-point k-mesh for the non-self-consistent bands, spin-polarised): 11 min on 4 vCPUs (Intel Xeon).", "Together these used 49 vCPU-minutes."]}}